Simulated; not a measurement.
{"formula": "Ba4LaBi3O12", "space_group": "Im-3m", "property": "plasma frequency and Fermi velocity", "method": {"name": "r²SCAN", "program": "The DFT code and BoltzTraP2 26.3.1", "known_error": "In our tests on 28 metals, its plasma frequencies missed the measured ones by 13% in the median and were mostly too high, most of all in the magnets Fe and FeSn, at 1.7 and 2.6 times the measured."}, "notes": ["BoltzTraP2 interpolated the bands from 35 irreducible k-points. The sums over the Fermi surface are at 300 K, without spin–orbit coupling. The plasma frequency is Drude's, unscreened. All electrons are taken to have one mean free path λ, which isn't calculated. Correlations that make electrons heavier are left out."], "caution": "The crystal's structure or ground state is in some doubt; see the notes after the results.", "structure": {"cell": {"a": 8.804}, "sites": [["Ba", "8c", 0.25, 0.25, 0.25], ["La", "2a", 0, 0, 0], ["Bi", "6b", 0, 0.5, 0.5], ["O", "12d", 0.25, 0, 0.5], ["O", "12e", 0.2606, 0, 0]], "relaxed_in": "r²SCAN", "starting_structure": "a calculated one from the Alexandria database"}, "values": {"plasma_frequency_eV": 1.74, "rms_fermi_velocity_1e5_m_per_s": 3.38, "resistivity_times_mean_free_path_1e-16_ohm_m2": 56.3}, "ground_state": {"method": "r²SCAN", "program": "dft", "energy_above_hull_meV_per_atom": 68, "magnetic_order": "none"}, "notes_on_the_results": {"notes": ["On their own k-mesh, these sums have 0.17 states per eV and atom at the Fermi level.", "The remaining notes are on the crystal's structure and ground state.", "The ground state's Fermi level lies about 1.1 eV above a gap of about 0.8 eV, with 2 electrons between them for every 20 atoms.", "By the formula's charges, its Bi has a partly filled s shell, so in the real crystal those ions may split into two valences and open a gap. In our tests BaBiO₃, SrBiO₃ and BiO₂ were metals with one Bi site, but had gaps in lower forms with two."]}, "run_times": {"this_property": ["r²SCAN single point with band energies (20 atoms, 5×5×5 k-mesh, bands at 16 k-points): 27 s on 4 vCPUs (Intel Xeon).", "r²SCAN single point with band energies, 2 runs (20 atoms, 5×5×5 k-mesh): 6 s (bands at 35 k-points) and 41 s (bands at 320 k-points) on 16 vCPUs.", "BoltzTraP2, band interpolation and Boltzmann transport, 2 runs (20 atoms, 2 bands): 3 s (16 irreducible k-points) and 3 s (35 irreducible k-points) on 4 vCPUs (AMD EPYC).", "Together these used 15 vCPU-minutes."]}}